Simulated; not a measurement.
{"formula": "NaCoF3", "space_group": "Cmcm", "property": "magnetic ground state among collinear orders", "method": {"name": "r²SCAN+U (U = 2.3 eV on Co)", "program": "our DFT code", "known_error": "On oxides and halides with a U in our tests, it told rightly whether a magnet has a net moment or is an antiferromagnet in 158 of 184, missed measured ordered moments by 0.3 μB on average, and gave an order to 10 of 11 that really have none. Its competing phases and elements may have used any of our builds. Put on one zero, their energies agreed within 0.13 meV per atom in nine of ten, but about one magnetic run in fifty ended in another state."}, "notes": ["The moments are spins alone, and a site's is that within a sphere whose radius is about 0.4 of its atom's shortest bond.", "A label such as F2 counts that element's sites, in the structure's order.", "A real form can lie above another if it is made at high pressure or temperature. DFT can also misrank two forms, as r²SCAN puts rutile above anatase, and hcp Co above bcc.", "In our tests on five chlorides and bromides, the gap in r²SCAN with a U was up to 1.5 eV too narrow. We have tested no fluoride, whose gap may be several eV too narrow."], "caution": "Some of these results are doubtful; see the notes after them.", "values": {"magnetic_order": "antiferromagnetic", "kind_of_order_is_decided_in_this_method": true, "net_moment_μB_per_formula_unit": 0.0, "site_moments_μB": {"Co": [2.64, -2.64], "F2": [0.06, -0.06]}, "list_of_orders": [{"order": "the ground state's order (spins opposed in none of the Co–Co pairs at 3.06 Å, all at 3.74 Å and none at 5.20 Å)", "energy_meV_per_magnetic_atom": -9.3}, {"order": "spins opposed in none of the Co–Co pairs at 3.06 Å, all at 3.74 Å and all at 5.20 Å", "energy_meV_per_magnetic_atom": -9.3}, {"order": "spins opposed in half of the Co–Co pairs at 3.06 Å, all at 3.74 Å and 1/4 at 5.20 Å", "energy_meV_per_magnetic_atom": -7.3}, {"order": "spins opposed in all of the Co–Co pairs at 3.06 Å, all at 3.74 Å and half at 5.20 Å", "energy_meV_per_magnetic_atom": -5.0}, {"order": "parallel spins", "energy_meV_per_magnetic_atom": 0}]}, "structure": {"cell": {"a": 3.064, "b": 9.943, "c": 7.483}, "sites": [["Na", "4c", 0, 0.2528, 0.25], ["Co", "4a", 0, 0, 0], ["F", "4c", 0, 0.9219, 0.25], ["F", "8f", 0, 0.3696, 0.5613]], "relaxed_in": "r²SCAN+U (U = 2.3 eV on Co)", "starting_structure": "a calculated one from the Materials Project"}, "ground_state": {"method": "r²SCAN+U", "program": "our DFT code", "energy_above_hull_meV_per_atom": 15}, "repeats": [{"of": "relaxation and ground state", "report": ["VASP relaxed NaCoF₃ again in r²SCAN+U, from our DFT code's structure and magnetic order, with VASP's own PAW files. Our DFT code's values are in brackets.", "It has space group Cmcm, with a = 3.061 Å (3.064 Å), b = 9.908 Å (9.943 Å), c = 7.467 Å (7.483 Å), and no atom shifted by more than 0.005 Å within the cell.", "Formation energy: −2.623 eV per atom (−2.615).", "Volume: 11.32 Å³ per atom (11.40).", "Gap: 3.62 eV (3.84).", "Largest site moment: 2.65 μB (2.64).", "VASP's U acts within its atomic spheres, on other orbitals than our DFT code's, so the codes differ more than they would without a U. VASP's fitted energies for Co and F were matched to our DFT code's results, so the formation energies agree partly by construction.", "The repeat ended in the magnetic order that it was started in.", "VASP can't search for the lowest filling of the d orbitals, so it was started from the one that our DFT code found, and kept that. Started from free atoms instead, it finds the same filling."], "run_times": {"this_calculation": ["The learned potential PET-OMat, finite-difference Hessian to precondition DFT's relaxation (10 atoms): 10 s on 4 vCPUs (AMD EPYC).", "VASP, r²SCAN+U relaxation (10 atoms, 400 k-points, spin-polarised, 3 steps): 20 min on 16 vCPUs (AMD EPYC).", "VASP, r²SCAN+U single point (10 atoms, 400 k-points, spin-polarised): 14 min on 16 vCPUs (AMD EPYC).", "VASP, r²SCAN+U single point with band energies (10 atoms, 400 k-points, bands at 195 k-points, spin-polarised): 8.4 min on 16 vCPUs (Intel Xeon).", "Together these used 11 vCPU-hours."]}}], "notes_on_the_results": {"notes": ["By their coarse meshes of k-points, the list's energies can be several meV off.", "The crystal lies 15 meV per atom above another structure of this formula, a measured one (COD 1546379) in space group Pnma.", "Spins are parallel out to 3.06 Å, and opposed in all of the Co–Co pairs at 3.74 Å and in all at 4.84 Å. The spins form alternating (001) layers, 3.7 Å apart.", "This is the lowest state found from 11 collinear starts. The list's distances and energies, per Co, are from rougher runs with fewer k-points, on the structure relaxed from parallel spins. With the full k-points, and relaxed only where that promised a gain, this state lies 9.3 meV per Co below parallel spins. Relaxing this order promised next to no gain, so its structure is the one to which the parallel start relaxed. The list leaves out further states, from −4.7 up.", "The electrons with a U may settle in several states, and this is the lowest that a search found in this cell. A run that starts from free atoms' orbitals, with high parallel spins, ends instead in another insulating state. That lies 2 meV per atom above the lowest state that a search of the orbitals finds, with both on a starting guess that a learned potential had relaxed and DFT hadn't."]}}